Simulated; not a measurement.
{"formula": "Hf5N4", "space_group": "I4/m", "property": "Bader charges", "method": {"name": "r²SCAN, with Bader's analysis of the density", "program": "our DFT code", "known_error": "In our tests on over 100 crystals, our DFT code's and VASP's mean charges of an element differed by 0.01 e in the median, and by about 0.3 e at most, in perchlorates, where our DFT code's match a calculation with all the electrons."}, "notes": ["Sites are numbered by element in the order of the structure's list, and are given only where an element's atoms differ by 0.05 e or more.", "A Bader charge is not an oxidation state: in a salt it's usually smaller, and in an alloy it also counts how the atoms share the space.", "Our own script averages the atoms' charges, and gives any maximum of the density on a bond between two like atoms of a non-metal or metalloid to those atoms.", "Electrons between the atoms, as in an electride, count as an atom's unless the density has a maximum there.", "The values leave out spin–orbit coupling."], "values": {"mean_charges_e": {"Hf": 1.61, "N": -2.01}, "charges_of_unlike_sites_e": {"Hf1": 1.07, "Hf2": 1.75}, "mean_basin_volumes_Å3": {"Hf": 13.6, "N": 12.0}}, "structure": {"cell": {"a": 7.107, "c": 4.579}, "sites": [["Hf", "2a", 0, 0, 0], ["Hf", "8h", 0.1955, 0.3958, 0], ["N", "8h", 0.0991, 0.6968, 0]], "relaxed_in": "r²SCAN", "starting_structure": "a calculated one from the Alexandria database"}, "ground_state": {"method": "r²SCAN", "program": "our DFT code", "energy_above_hull_meV_per_atom": 43, "magnetic_order": "none"}, "run_times": {"this_property": ["Our DFT code, r²SCAN single point with Bader charges (9 atoms, 768 k-points, spin-polarised): 30 s on 16 vCPUs (AMD EPYC)."]}}